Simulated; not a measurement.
{"formula": "Ca2Pd6Sn", "space_group": "P-3m1", "property": "band gap", "method": {"name": "HSE06, without phonons or spin–orbit coupling", "program": "dft", "known_error": "In our tests HSE06 closed several narrow gaps, of up to 0.3 eV, and an optical one of 0.75 eV. A zero can also be false where the real crystal has a lower symmetry."}, "values": {"band_gap_eV": 0.0, "band_gap_with_spin_orbit_eV": null}, "structure": {"cell": {"a": 5.718, "c": 6.026}, "sites": [["Ca", "2d", "1/3", "2/3", 0.169], ["Pd", "6i", 0.1744, 0.8256, 0.6788], ["Sn", "1a", 0, 0, 0]], "relaxed_in": "r²SCAN", "starting_structure": "a calculated one from the Alexandria database"}, "ground_state": {"method": "r²SCAN", "program": "dft", "energy_above_hull_meV_per_atom": 60, "band_gap_eV": 0.0, "band_gap_with_spin_orbit_eV": 0.0, "magnetic_order": "none"}, "notes_on_the_results": {"notes": ["HSE06 with spin–orbit coupling wasn't run, since so plain a metal would have no gap with it either."]}, "run_times": {"this_property": ["HSE06 single point with band energies (9 atoms, 5×5×5 k-mesh, bands at 7 k-points): 28 s on 16 vCPUs (AMD EPYC)."]}}